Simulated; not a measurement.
{"film": "amorphous In–Ga–Zn oxide (In:Ga:Zn = 1:4:1)", "defect": "an oxygen vacancy", "method": "Plane-wave PAW DFT in VASP 6.6.1, with the potentials In_d, Ga_d_GW, Zn, O and H, at 450 eV, in a periodic amorphous cell of about 72 metal atoms, made self-consistent at the one k-point (¼, ¼, ¼). Each run begins with a rough one in PBEsol, which in a charged cell gives a BRMIX warning, as it starts from neutral atoms. Every run is a single point at a structure that r²SCAN relaxed in our DFT code, in a cell that a learned potential had quenched. A defect's structure is a minimum from a search about one site. It needn't be the lowest there, nor its charge the stable one. The cell has one defect for about 100 O, and a uniform background cancels any charge. Its O are matched to the perfect film's by the least movement, which also names any vacant site, and a distance from the defect is from the nearest of that site and its H. The O K edge is the absorption of X-rays by one O's 1s electron, in the dipole approximation, as the mean of three polarisations. The cell is made self-consistent, without spin, with a whole 1s electron or half of one taken from that O and from the cell, in the meta-GGA r²SCAN or LAK. With that density held, the empty levels are found at four special k-points. A line's energy is its level, plus the cost in total energy of the whole hole in the same functional, plus one constant for each method, which puts crystalline ZnO's highest peak at 537.6 eV, the median of seven published spectra, which span 1.1 eV. Lines are Gaussians, 1 eV wide at half height, and there are no vibrations or excitations of a second electron. Everything is for 528 to 548 eV. The edge is where the cross-section first reaches 0.25 Mb, the mean energy is weighted by it, and a peak is a maximum that stands out by 3% of the highest. An initial-state shift is the depth of r²SCAN's 1s level with no hole, less the mean in the perfect cell. For that, the levels of the half of the atoms that lie furthest from the defect are aligned with the perfect cell's. The O is the hydroxyl's, or at a vacancy the one within 4 Å whose level the vacancy changes most, up or down. It's compared with the O at the same site of the perfect film. A film's spectrum would be the mean over all its O. In, Ga and Zn count as bonded to O within 2.65, 2.35 and 2.5 Å, and to H within 2.45, 2.2 and 2.25, and H to O within 1.3.", "film's_making": "The film is modelled by 8 cubic, periodic and stoichiometric cells of 174 atoms, with no surface and no hydrogen of their own. A learned potential cooled each from a melt, at 10 K/ps from 1,900 to 700 K, at no pressure. r²SCAN relaxed the cells to zero pressure, though a cube keeps a shear stress of about 1 GPa, and aged them: it put a vacancy (neutral, and +2) or a proton at each O, or a hydride beside each metal atom, relaxed, undid that and relaxed again, and kept any form that was over 0.04 eV lower with no O–O or metal–metal bond. A wider search can still find lower ones. A sputtered or ALD film isn't made so, and its structure may differ.", "known_errors": "At three sites in r²SCAN with a whole hole, a 3×3×3 mesh in place of the four k-points changed the cross-section by 1% on average, and moved the edge and peaks by at most 0.1 eV, though a faint peak can come or go. No larger cell was tried, and no second code has repeated a spectrum.", "lab_check": "Six measured peaks of crystalline β-Ga₂O₃, In₂O₃ and Mg(OH)₂ were compared with our nearest ones. On the scale that we had fixed beforehand, from the highest peaks of ZnO and MgO, r²SCAN's with a whole hole were 1.0 eV off on average, or 30% of the peaks' spacing, which misses our bar of 15%. That matched different peaks of MgO, so after seeing the spectra we set the scale here on ZnO alone. On it the miss is 0.5 eV (15%) with a whole hole in either functional, which is no fresh test. Half a hole does as well on the oxides, but gives no separate first peak in the hydroxide. The heights weren't checked, and we found no measured spectrum of a film like these or of a defect.", "series": "O K edges: oxygen vacancies in amorphous In–Ga–Zn oxide (In:Ga:Zn = 1:4:1)", "cell": {"name": "cell 3, site 129", "atoms_with_no_defect": "In12 Ga48 Zn12 O102", "side_Å": 12.95, "film's_density_g/cm³": 5.53}, "charge": "0", "metals_about_the_vacant_site_in_the_perfect_film": "InGa3", "atoms_within_4_Å_of_the_defect_or_described_below,_by_their_numbers_in_this_cell,_xyz_in_Å": "the vacant site: 0.00 0.00 0.00; Ga 36: 0.80 -0.12 1.32; Ga 16: -1.03 -1.53 -0.76; O 116: -1.95 0.16 -1.20; Ga 59: -1.83 1.57 -0.07; In 2: 1.36 0.16 -2.07; O 75: 1.90 1.67 -0.71; O 117: -0.20 -1.16 -2.49; O 88: -1.90 -1.82 0.87; O 155: -0.72 2.70 -1.03; O 86: -2.11 1.38 1.74; O 167: 2.50 -1.42 -1.11; O 123: 0.85 1.33 2.65; O 172: 0.18 -3.09 -0.42; O 80: 2.79 0.12 1.46; O 156: 0.16 -1.17 2.94; Ga 31: 0.84 3.08 -0.10; Ga 14: -1.54 0.51 -3.01; Ga 29: -1.14 -2.34 2.51; O 162: 0.04 1.34 -3.47; Ga 27: -0.77 2.38 2.86; O 77: 0.00 3.51 1.48; Ga 39: 1.95 -3.18 -0.93; O 160: -2.36 -2.49 -1.73; Ga 28: 3.60 1.52 0.09", "O": "atom 156", "is": "the most changed O within 4 Å", "neighbours_(and_how_many_O_each_metal_has)": "Ga at 1.80 Å (4 O), Ga at 2.03 Å (3 O), In at 2.11 Å (5 O)", "from_the_defect_Å": 3.17, "in_the_perfect_film": "Ga at 1.83 Å (4 O), Ga at 1.89 Å (4 O), In at 2.20 Å (5 O)", "moved_from_there_Å": 0.05, "initial-state_shift_in_r²SCAN_eV": -0.07, "of_which_the_change_from_the_perfect_film_eV": -0.55, "absorption_in_the_perfect_film": {"cross-section_in_Mb_at_every_0.5_eV_from_528_eV": {"r²SCAN, whole hole": "0.00 0.00 0.00 0.00 0.00 0.00 0.00 0.01 0.05 0.22 0.63 1.13 1.31 1.06 0.78 0.74 0.93 1.05 0.95 0.73 0.62 0.62 0.72 0.74 0.65 0.51 0.36 0.25 0.21 0.24 0.26 0.25 0.26 0.30 0.36 0.41 0.37 0.35 0.39 0.44 0.47", "r²SCAN, half a hole": "0.00 0.00 0.00 0.00 0.00 0.00 0.00 0.02 0.08 0.21 0.42 0.74 1.04 1.09 0.95 0.90 1.07 1.21 1.11 0.94 0.83 0.86 0.95 0.99 0.94 0.72 0.47 0.32 0.31 0.34 0.33 0.30 0.30 0.36 0.43 0.42 0.38 0.40 0.46 0.49 0.48", "LAK, whole hole": "0.00 0.00 0.00 0.00 0.00 0.00 0.00 0.02 0.07 0.28 0.74 1.21 1.25 0.96 0.72 0.75 0.96 1.00 0.87 0.69 0.60 0.60 0.69 0.72 0.63 0.49 0.34 0.24 0.20 0.22 0.25 0.25 0.26 0.29 0.36 0.41 0.37 0.34 0.38 0.44 0.46"}, "peaks_in_eV_(and_Mb)": {"r²SCAN, whole hole": "533.9 (1.32), 536.5 (1.05), 539.3 (0.75), 545.5 (0.41)", "r²SCAN, half a hole": "534.3 (1.10), 536.5 (1.21), 539.6 (0.99), 542.6 (0.35), 545.2 (0.44)", "LAK, whole hole": "533.8 (1.29), 536.3 (1.01), 539.3 (0.73), 545.5 (0.41)"}, "edge_eV": {"r²SCAN, whole hole": 532.55, "r²SCAN, half a hole": 532.63, "LAK, whole hole": 532.46}, "mean_energy_eV": {"r²SCAN, whole hole": 538.48, "r²SCAN, half a hole": 538.85, "LAK, whole hole": 538.43}}, "absorption_with_the_defect": {"cross-section_in_Mb_at_every_0.5_eV_from_528_eV": {"r²SCAN, whole hole": "0.00 0.00 0.00 0.00 0.00 0.01 0.07 0.20 0.33 0.54 0.75 0.84 0.79 0.70 0.77 0.97 1.05 0.94 0.83 0.77 0.68 0.66 0.61 0.57 0.54 0.41 0.29 0.26 0.29 0.31 0.31 0.31 0.34 0.41 0.42 0.36 0.34 0.38 0.43 0.45 0.44", "r²SCAN, half a hole": "0.00 0.00 0.00 0.00 0.01 0.04 0.11 0.18 0.32 0.50 0.65 0.75 0.74 0.73 0.84 1.02 1.12 1.12 1.13 1.02 0.90 0.82 0.80 0.83 0.71 0.49 0.36 0.36 0.39 0.38 0.36 0.37 0.42 0.46 0.43 0.40 0.41 0.45 0.47 0.47 0.49", "LAK, whole hole": "0.00 0.00 0.00 0.00 0.00 0.02 0.11 0.25 0.35 0.55 0.76 0.83 0.76 0.67 0.78 0.97 0.99 0.87 0.78 0.75 0.68 0.66 0.58 0.53 0.49 0.38 0.27 0.25 0.27 0.30 0.31 0.30 0.33 0.40 0.42 0.36 0.34 0.38 0.42 0.43 0.43"}, "peaks_in_eV_(and_Mb)": {"r²SCAN, whole hole": "533.6 (0.84), 535.9 (1.05), 544.8 (0.43)", "r²SCAN, half a hole": "533.7 (0.76), 536.9 (1.13), 544.5 (0.46)", "LAK, whole hole": "533.5 (0.83), 535.8 (1.00), 544.8 (0.42)"}, "edge_eV": {"r²SCAN, whole hole": 531.7, "r²SCAN, half a hole": 531.8, "LAK, whole hole": 531.5}, "mean_energy_eV": {"r²SCAN, whole hole": 538.49, "r²SCAN, half a hole": 538.71, "LAK, whole hole": 538.42}}, "change_from_the_perfect_film_eV": {"edge": {"r²SCAN, whole hole": -0.85, "r²SCAN, half a hole": -0.83, "LAK, whole hole": -0.96}, "mean energy": {"r²SCAN, whole hole": 0.01, "r²SCAN, half a hole": -0.14, "LAK, whole hole": 0.0}}, "run_times": ["r²SCAN ground state, with core levels and field gradients, in VASP, 2 runs (173 to 174 atoms): 731 to 761 s each on 16 vCPUs (AMD EPYC).", "r²SCAN single point with a core hole, and its absorption at that density, in VASP, 2 runs (173 to 174 atoms): 2,373 to 3,522 s each on 16 vCPUs (AMD EPYC, Intel Xeon).", "r²SCAN single point with half a core hole, and its absorption at that density, in VASP, 2 runs (173 to 174 atoms): 2,486 to 4,305 s each on 16 vCPUs (AMD EPYC, Intel Xeon).", "LAK single point with a core hole, and its absorption at that density, in VASP, 2 runs (173 to 174 atoms): 2,428 to 3,086 s each on 16 vCPUs (AMD EPYC, Intel Xeon).", "LAK ground state, with core levels and field gradients, in VASP, 2 runs (173 to 174 atoms): 811 to 938 s each on 16 vCPUs (AMD EPYC, Intel Xeon)."]}